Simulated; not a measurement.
{"film": "Rh", "face": "Rh(111)", "precursor": "RhCl3", "co_reactants": ["(CH3)2NNH2"], "about": "A calculated cycle of thermal atomic layer deposition (ALD), in growth on one face of the film itself, so it says nothing of nucleation on another material. Its values are calculated, and use a measurement only where they say so. The precursor and the process may never have been tried, and volatility wasn't calculated. * marks an adsorbed species, (g) a gas and (s) a solid. Formulas show which atoms are joined, and no multiple bonds.", "caveat": "In rev-vdW-DF2's tests of this slab with Cl, CO and an adatom, a finer k-mesh than the energies' moved an energy of adsorption by up to 0.01 eV (0.6%), a wider cell (where the site was the same) by 0.04 eV (2.1%), and more held layers by 0.06 eV (3.0%), where the percentages are of those energies' mean size. The clean slab has no moment in rev-vdW-DF2, but r²SCAN+rVV10 has a magnetic state that is 3 meV an atom lower, which isn't used.", "series": ["Thermal ALD on Rh(111) with (CH3)2NNH2, in which the metal's precursor changes", "Thermal ALD on Rh(111) from RhCl3, in which the co-reactant changes", "Thermal ALD from RhCl3 and (CH3)2NNH2, in which the film or its face changes"], "conditions": "RhCl3 at 10 Pa for 2 s, then (CH3)2NNH2 at 100 Pa for 10 s, each followed by 5 s in vacuum. Single RhCl3 units are in equilibrium with larger molecules, which are taken to land as such units with no barrier.", "method": {"slab": "The slab was cut from the crystal at rev-vdW-DF2's lattice (a = 3.811 Å), and is 6.6 Å thick, with its lowest 50% of atoms held.", "dft": "Plane-wave PAW DFT in our DFT code. Each adsorbed fragment and each step was calculated alone on a slab about 11 to 14 Å wide. Learned potentials proposed poses and paths, and rev-vdW-DF2 gave the structures and the adsorbates' harmonic vibrations. r²SCAN+rVV10, optB88-vdW and RPBE are single points on those. optB88-vdW is close kin to rev-vdW-DF2, so their agreement shows little. RPBE has no dispersion, and can leave a molecule unbound on those structures, which acts as a false barrier to its landing, so its kinetics means little for bulky precursors.", "network": "The steps were listed by rule: the loss of each ligand, the scissions of small fragments, chosen transfers of H and of ligands, and the ways to volatile products. A step outside that list may be faster. A metal complex or silane that any of our cycles doses is taken only in the pose in which it lands, even where a step makes it on the face. Some have a form that is lower by 0.2 to about 2 eV, so such a step can be far too slow. A larger ligand breaks down only by the one or two routes that a rough search with the learned potential PET-MAD found easiest, and takes H in one order. That choice matters: for one Ru precursor, adding other cycles' carbon fragments cut the growth 7 to 600 times, and the precursor's own deposition thousands of times.", "rates": "Harmonic transition-state theory, on the adsorbates' own modes less a saddle's lowest, with those under 50 cm⁻¹ raised to that, and ideal gases with their full entropy. There's no tunnelling, and equivalent paths count once. Diffusion and a molecule's landing in its adsorbed state are assumed to have no barrier. An atom joins or leaves a solid, with no barrier, as a bare adatom. On a flat face a lone one usually lies well above the solid, so the last ligand may leave more easily at a real step or island. A metal atom can also do so with one of the face's O, as at a kink, and in a further run with one halogen. Either can give etching, which may or may not be real. Where DFT's layers of a compound film's own elements, or of Al or Zn, gather into islands, atoms also pass straight between those and the solids, which can speed etching as well as growth, though a step's values are a lone adatom's. Other atoms first have to leave theirs.", "simulation": "Our own mean-field rate equations, with 15 sites a nm² and nothing fitted to measurements, ran from the clean face for up to 100 cycles. Residues can go on building up for thousands, so even a growth that isn't marked as still changing may later fall, or stop. By-products never return, one with a metal, Si or B but no C or H leaves no faster than its vapour pressure in that functional allows (where it isn't also a reactant, and the calculated solids and 100 Pa of O2 can make it up; RPBE's is often many powers of ten above the others', and can give false etching), and the face keeps its structure. In a cycle, residues stay on top and block the face, and a solid that their chemical potentials favour is only noted. The precursor was also run by itself, on the steps that all its cycles on this face share, and once more with its metal's carbides, nitrides, oxides and phosphides free to grow and one atomic layer of the film within reach. Any carbon of its own can also become graphite, with no barrier, in a third such run, and in no other. In those three its own O, and its N except on a nitride, are crowded as its other fragments are. No other solid has a surface of its own, so the model can miss the growth of an oxide that ends a real window. The cycles ended sooner only where they repeated exactly, or were very slow to integrate. Any others are marked as still changing if their deposit varied by over 5% plus 0.005 atoms a nm² in the last 30, unless they swing. A swing's mean can depend on the time steps. Bare foreign adatoms that are under 1e-20 a site name no solid, unless the face also holds islands of them, or bare carbon chains.", "crowding": "A fragment's binding weakens as in DFT's layers of it, or of one with the same two or more atoms other than H, and steeply beyond the densest, which a small cell can make too sharp for a large ligand. Any other, and NH3, is raised by the layer's spreading pressure times its van der Waals footprint, and if it's volatile by at most its binding. Any attraction in DFT's layers is left out, unless single atoms gather into islands. A gas with a calculated vapour pressure counts as volatile above 1e-4 Pa, a sharp switch that can itself start or stop the growth. Only this cycle's own layers lend their curves, so another cycle on this face may crowd the same fragment differently. A molecule that may lie on top of the layer takes almost no room, so one that evaporates slowly can pile up past a layer. A metal complex's saddle is raised as its reactants are, and any other by the mean of its two sides. There are no hydrogen bonds between unlike species, so NH3 and H2O are hindered too much. In 5678 of our rev-vdW-DF2 calculations of a fragment or a saddle in a layer of another, made after this rule was chosen, the mean rise was 0.52 eV, and 0.80 eV by this rule, whose mean error was 0.50 eV (77% of the rises' mean size). 40% of those layers were of O, CO, Cl or F, and 75% on pure metals. A full layer can jam, since a step's products need their whole size in it, which can give a false lack of growth. Growth can be very sensitive to those sizes: making one residue 7% smaller cut one cycle's a hundredfold, and giving fragments that differ only in H their own sizes, in place of one, moved some onsets by over 200 K, in several functionals alike. The model also assumes that H crowds only H, that bare metal atoms crowd only each other, that a co-reactant's own O, N, halogen, Si, B, Al or Zn species crowd only each other (but for O beside a halide or oxide precursor), and that all the rest crowd each other. In DFT's layers those groups do crowd each other. The assumption stands in for a real layer's defects and for reactions on top of it, so the groups' amounts can add up to more than a real face holds. One further run has a single group. Where a layer was calculated in two cells, and its lone fragment binds more strongly in the wider one than in the narrower, that gain is left out, as is any smaller repulsion."}, "checks_against_measurements": ["This model missed our pass mark against published processes (70% of each outcome right, and temperatures within 50 K, better than guessing their median and 75% in order). So did an earlier version, whose cases guided its changes. It ran at its own doses, on flat faces, and is fitted to no case, but wasn't built blind to any. Growth counted, self-limited or not, at any temperature that the paper tried, unless one foreign solid stayed favoured. The figures are rev-vdW-DF2's. Its new cases are too few for a pass. Of 6 processes that grew the metal, it grew it in 3, but all of those are just old cases with one more dose. In 6 that grew an oxide or a nitride, it grew no metal, but nothing else either. For 7 precursors, its temperatures of decomposition were a mean 219 K from the published ones (42% of the absolute temperature; +162 K with its sign), or 120 K (23%; +40 K) if their carbon can become graphite, against 85 K for guessing their median. Many of the published ones are only upper bounds, and one is disputed. On the old cases, which are no test of the changes, it grew the metal in 19 of the 24 that did (RPBE in 4, and rev-vdW-DF2 in 2 if every adsorbate crowds every other), and wrongly in 3 of the 11 that didn't. It was off by 78 K (16%; +58 K) in 18 lowest reported temperatures of growth, against 47 K for guessing, and by 267 K (50%; +255 K) in 8 of decomposition, or 126 K (24%; +37 K) with graphite, against 86 K. Temperatures outside 50 to 650 °C count as those ends, and without graphite 9 of the 15 precursors didn't decompose below 650 °C. Most of the processes that grew the metal burn the ligands of Ru, Rh or Ir, and none confirms the model's growth from a chloride, or of a silicide or an aluminide.", "Against the tabulated enthalpies of 26 whole reactions of 12 precursors (halides, carbonyls and RuO₄), for each molecule of precursor, the mean absolute error was 1.57 eV (47% of the mean size) in rev-vdW-DF2, 1.59 (47%) in r²SCAN+rVV10, 1.94 (57%) in optB88-vdW and 1.76 (52%) in RPBE. Every one was too far uphill in every method, so the methods' spread doesn't show this error. VASP repeated three of them in all but RPBE, and was a further 0.05 to 0.36 eV uphill (2% to 13% of the error). In rev-vdW-DF2, 93 differences between them of over 0.3 eV (5.1 on average) were 15% off, and 95% had the right sign. So rev-vdW-DF2 missed our pass mark (0.5 eV and 15%). For 3 that burn two precursors' ligands, the mean absolute error was 5.53 eV (8.9% of the mean size) in rev-vdW-DF2, 4.46 (7.1%) in r²SCAN+rVV10, 5.67 (9.1%) in optB88-vdW and 4.88 (7.8%) in RPBE. So rev-vdW-DF2 missed our pass mark (the same).", "Against 15 barriers of small molecules on Ru, Rh, Ir and NiAl, derived from measurements (three are those of functionals that match molecular beams, one of them RPBE), the mean absolute error was 0.41 eV (46% of the mean size) in rev-vdW-DF2, 0.50 (55%) in r²SCAN+rVV10, 0.35 (39%) in optB88-vdW and 0.16 (18%) in RPBE. On average rev-vdW-DF2 put the 7 from the gas 0.56 eV (77%) too low, the 5 splittings on the surface 0.29 eV (31%) too low and the 3 recombinations 0.28 eV (22%) too high. In rev-vdW-DF2, 29 differences between them of over 0.2 eV (0.87 on average) were 58% off, and 86% had the right sign. So rev-vdW-DF2 missed our pass mark (0.2 eV and 25%, with differences under 50% off and 85% right in sign). RPBE met it. Trends between faces are barely tested. No measured case had a halogen, a precursor or a large ligand, or was on Mo or a silicide.", "Against 9 binding energies of H, O and small molecules on Ru, Rh and Ir, derived from measurements, the mean absolute error was 0.33 eV (29% of the mean size) in rev-vdW-DF2, 0.49 (43%) in r²SCAN+rVV10, 0.33 (29%) in optB88-vdW and 0.29 (25%) in RPBE. In rev-vdW-DF2, all of them were too strong. RPBE's error is mostly that of NH₃ and two alkanes, which it binds too weakly or not at all. In rev-vdW-DF2, 7 differences between them of over 0.2 eV (0.61 on average) were 25% off, and 100% had the right sign. So rev-vdW-DF2 missed our pass mark (0.2 eV and 25%, with differences under 50% off and 85% right in sign). Trends between faces are barely tested. No measured case had a halogen, a precursor or a large ligand, or was on Mo or a compound."], "this_network": {"fragments": 57, "steps": {"with a saddle": 89, "with no saddle on their lowest proposed path": 1, "with an estimated top": 3, "dropped, since a fragment of theirs falls apart by itself": 1, "left out for want of a value": 1}, "layers": 12, "left_out": ["NH3* + Cl* → NH2* + HCl*"]}, "how_steps_are_given": "Each functional's list is the reaction energy and the barrier (electronic, in eV), and log10 of the rate constant per second at 200, 300 and 400 °C. All are for the bare face, and count from reactants that lie apart, so crowding changes them. A rate is the constant times each reactant's coverage, and a landing's is for one site at its dose's pressure. The bonds and the prefactor are rev-vdW-DF2's, and the prefactor goes with the electronic barrier at 300 °C. The lists of fastest steps rank only scissions, chosen transfers and desorption, and not additions or most other reverse steps, which may be faster.", "cycle": {"simulation": "rev-vdW-DF2's at 225 °C", "outcome": "unlimited growth, with solid C favoured", "its last cycle's balance for each Rh atom, to two figures, without traces but with side reactions, which an endless supply of gas can make huge": "1.1 [RhCl3]2(g) → Rh(s) + 1.1 RhCl3(g) + 1.5 Cl2(g) + 0.047 HCl(g)", "doubt": "For its gases to leave at 225 °C, the model's crowding has to weaken their binding: Cl2's by at least 2.6 eV and RhCl3's by at least 3.0 eV. On a real face they may stay, or react in another way.", "route": "One closed route along that cycle's net flows, for one unit of Rh. Others run beside it, so its net reaction needn't be the balance. On balance this route takes up no (CH3)2NNH2.", "net": {"reaction": "1/2 [RhCl3]2(g) → Rh(s) + 3/2 Cl2(g)", "electronic energy, and free energy at 200, 300 and 400 °C with each gas at 1 bar, in eV": {"rev-vdW-DF2": [0.88, 0.34, 0.24, 0.14], "r²SCAN+rVV10": [1.26, 0.71, 0.61, 0.51], "optB88-vdW": [1.01, 0.47, 0.37, 0.27], "RPBE": [1.12, 0.58, 0.48, 0.37]}, "agreement": "The functionals agree on the sign at 300 °C, where they differ by up to 0.37 eV, or 87% of its mean size.", "by_other_methods": {"about": "Enthalpy at 298 K, partly from measurement. The gases and the solid's free atoms are in each method, in Gaussians, with rev-vdW-DF2's vibrations. The atoms condense by their elements' measured enthalpies of sublimation (CRC Handbook, 2000), and a compound forms from its elements in rev-vdW-DF2. It has no spin–orbit coupling, whose lowering of a heavy atom would put deposition further downhill. No rate or simulation uses it. Against the tabulated enthalpies of 12 reductions of gaseous halides and oxides by H₂, the mean absolute error was 0.46 eV (20% of the mean size) in ωB97M-V, 0.55 (23%) in ωB97M(2) and 0.35 (15%) in CCSD(T). So ωB97M-V missed our pass mark (0.5 eV and 15%). On the 26 reactions by which the slabs' methods were checked, the mean absolute error was 0.72 eV (21% of the mean size) in ωB97M-V, 0.85 (25%) in ωB97M(2) and 0.32 (9.4%) in CCSD(T). On the 3 that burn ligands, the mean absolute error was 1.68 eV (2.7% of the mean size) in ωB97M-V, 1.68 (2.7%) in ωB97M(2) and 0.32 (2.1%) in CCSD(T) (on the 1 that gave a value). No scored case had Rh or Ir.", "enthalpy_at_25_°C_eV": {"CCSD(T)": 0.45, "ωB97M-V": 0.31, "ωB97M(2)": 0.72}}}, "doses": [{"dose": "RhCl3", "sum": "1/2 [RhCl3]2(g) → Rh(s) + 3/2 Cl2(g)", "steps": [{"step": "[RhCl3]2(g) → 2 RhCl3*", "times": "1/2", "rev-vdW-DF2": [-7.93, 0.0, 3.6, 3.5, 3.3], "r²SCAN+rVV10": [-8.68, 0.0, 3.6, 3.5, 3.4], "optB88-vdW": [-7.87, 0.0, 3.6, 3.5, 3.3], "RPBE": [-4.94, 0.0, 2.7, 0.6, -0.9]}, {"step": "RhCl3* → RhCl2* + Cl*, with no saddle by assumption", "note": "Many starts of RhCl3* fell apart as they relaxed on the learned potential PET-MAD, so the simulation lets it split and rejoin with no saddle, beside any path that has one. DFT didn't test that.", "reaction_energy_eV": {"rev-vdW-DF2": -0.32, "r²SCAN+rVV10": -0.42, "optB88-vdW": -0.25, "RPBE": -0.26}}, {"step": "RhCl2* → RhCl* + Cl*", "rev-vdW-DF2": [0.17, 0.32, 9.2, 9.8, 10.2], "r²SCAN+rVV10": [0.16, 0.32, 9.2, 9.8, 10.2], "optB88-vdW": [0.18, 0.31, 9.3, 9.9, 10.3], "RPBE": [0.17, 0.29, 9.5, 10.1, 10.5], "bonds_at_the_saddle": "Rh–Cl 3.07 Å", "log10_prefactor": 12.6}, {"step": "RhCl* → Rh* + Cl*", "rev-vdW-DF2": [-0.02, 0.23, 10.1, 10.5, 10.8], "r²SCAN+rVV10": [-0.03, 0.24, 10.0, 10.4, 10.8], "optB88-vdW": [0.03, 0.26, 9.7, 10.2, 10.6], "RPBE": [0.07, 0.32, 9.2, 9.7, 10.2], "bonds_at_the_saddle": "Rh–Cl 2.86 Å", "log10_prefactor": 12.5}, {"step": "2 Cl* → Cl2(g)", "times": "3/2", "note": "No minimum was found for Cl2*, whose pieces stand for it.", "rev-vdW-DF2": [4.38, 4.38, -30.0, -22.0, -16.4], "r²SCAN+rVV10": [5.01, 5.01, -36.7, -27.6, -21.2], "optB88-vdW": [4.31, 4.31, -29.2, -21.4, -15.9], "RPBE": [3.31, 3.31, -18.7, -12.7, -8.5], "log10_prefactor": 16.4}, {"step": "Rh* → Rh(s)", "reaction_energy_eV": {"rev-vdW-DF2": -1.55, "r²SCAN+rVV10": -1.62, "optB88-vdW": -1.47, "RPBE": -1.36}}]}]}, "competing_reactions": {"fastest_steps_of_each_reactant_and_ligand": {"RhCl3*": [{"step": "RhCl3* → RhCl2* + Cl*, with no saddle by assumption", "values": "as above"}, {"step": "RhCl3* → RhCl2* + Cl*", "rev-vdW-DF2": [-0.32, 0.36, 7.6, 8.3, 8.8], "r²SCAN+rVV10": [-0.42, 0.28, 8.5, 9.1, 9.4], "optB88-vdW": [-0.25, 0.37, 7.6, 8.2, 8.7], "RPBE": [-0.26, 0.42, 7.0, 7.8, 8.4], "bonds_at_the_saddle": "Rh–Cl 2.40 Å", "log10_prefactor": 11.5}, {"step": "RhCl3* + H* → RhCl2* + HCl*", "note": "Its top isn't a converged saddle, but is held where a learned potential's was.", "rev-vdW-DF2": [1.2, 1.29, -0.1, 2.4, 4.1], "r²SCAN+rVV10": [1.31, 1.43, -1.6, 1.1, 3.1], "optB88-vdW": [1.18, 1.23, 0.6, 2.9, 4.6], "RPBE": [1.02, 1.02, 3.2, 5.1, 6.5], "log10_prefactor": 13.7}, {"step": "RhCl3* → RhCl3(g)", "rev-vdW-DF2": [4.92, 4.92, -34.0, -25.0, -18.8], "r²SCAN+rVV10": [5.32, 5.32, -38.2, -28.5, -21.7], "optB88-vdW": [4.88, 4.88, -33.6, -24.7, -18.5], "RPBE": [3.1, 3.1, -14.5, -9.0, -5.1], "log10_prefactor": 18.2}], "(CH3)2NNH2*": [{"step": "(CH3)2NNH2* → N(CH3)2* + NH2*", "rev-vdW-DF2": [-1.04, 0.38, 10.2, 10.8, 11.2], "r²SCAN+rVV10": [-1.17, 0.48, 9.1, 9.9, 10.4], "optB88-vdW": [-1.04, 0.33, 10.8, 11.3, 11.6], "RPBE": [-0.96, 0.33, 10.8, 11.3, 11.6], "bonds_at_the_saddle": "N–N 2.12 Å", "log10_prefactor": 14.1}, {"step": "(CH3)2NNH2* → CH3N(CH2)NH2* + H*", "rev-vdW-DF2": [-0.27, 0.7, 6.5, 7.6, 8.3], "r²SCAN+rVV10": [-0.35, 0.67, 6.8, 7.8, 8.5], "optB88-vdW": [-0.17, 0.81, 5.3, 6.6, 7.5], "RPBE": [-0.1, 0.85, 4.9, 6.2, 7.2], "bonds_at_the_saddle": "C–H 1.45 Å", "log10_prefactor": 13.7}, {"step": "(CH3)2NNH2* → (CH3)2NNH2(g)", "rev-vdW-DF2": [1.7, 1.7, 0.6, 3.6, 5.6], "r²SCAN+rVV10": [1.99, 1.99, -2.4, 1.1, 3.5], "optB88-vdW": [1.72, 1.72, 0.4, 3.4, 5.5], "RPBE": [0.36, 0.36, 13.0, 13.1, 13.1], "log10_prefactor": 18.5}]}, "the_precursor_alone": {"about": "One dose and purge of the precursor on the clean face at 400 °C, in rev-vdW-DF2's simulation.", "gases_given_off_less_taken_up_per_nm2": {"Cl2(g)": 120, "[RhCl3]2(g)": -34, "RhCl3(g)": -18, "Cl(g)": 0.0066}, "left_on_each_nm2": {"Cl*": 7.1}, "doubt": "For its gases to leave at 400 °C, the model's crowding has to weaken their binding: Cl2's by at least 2.1 eV. On a real face they may stay, or react in another way.", "one_of_its_routes": "[RhCl3]2(g) → 2 Rh(s) + 3 Cl2(g)", "steps": [{"step": "[RhCl3]2(g) → 2 RhCl3*", "values": "as above"}, {"step": "RhCl3* → RhCl2* + Cl*, with no saddle by assumption", "times": "2", "values": "as above"}, {"step": "RhCl2* → RhCl* + Cl*", "times": "2", "values": "as above"}, {"step": "RhCl* → Rh* + Cl*", "times": "2", "values": "as above"}, {"step": "2 Cl* → Cl2(g)", "times": "3", "values": "as above"}, {"step": "Rh* → Rh(s)", "times": "2", "values": "as above"}]}, "by_thermodynamics": {"about": "Each reactant's most favourable overall reaction by itself or with the film, whatever its rate, among the calculated solids and this network's gases, by rev-vdW-DF2's free energy at 300 °C.", "RhCl3": "none", "(CH3)2NNH2": {"reaction": "(CH3)2NNH2(g) → N2(g) + 2 CH4(g)", "electronic energy, and free energy at 200, 300 and 400 °C with each gas at 1 bar, in eV": {"rev-vdW-DF2": [-1.71, -3.26, -3.54, -3.81], "r²SCAN+rVV10": [-1.76, -3.32, -3.59, -3.87], "optB88-vdW": [-1.83, -3.38, -3.66, -3.94], "RPBE": [-2.3, -3.86, -4.13, -4.41]}, "agreement": "The functionals agree on the sign at 300 °C, where they differ by up to 0.59 eV, or 16% of its mean size."}}, "decomposition_in_the_gas": {"method": "Single points in Gaussian bases in our DFT code, on PBE0-D3(BJ) structures, for the single steps that a search with the learned potential OrbMol-v2 found likeliest. Saddles have transition-state theory's rates, and bonds that break without one a ceiling, from rejoining at every collision. The rates are for 10 Pa of the vapour in 100 Pa of N2, and are forward ones alone, so less is lost where the products rejoin. Surfaces, chains and routes of several steps aren't counted, and can be far faster. Against 5 measured rates of silanes' and aluminium alkyls' eliminations at high pressure, the rates were off by a mean factor of 18.1 in ωB97M-V, 19.8 in PBE0-D3(BJ) and 86.0 in r²SCAN-D4. As free-energy barriers, in ωB97M-V, 8 differences between them of over 0.2 eV (0.68 on average) were 29% off, and 100% had the right sign. So ωB97M-V missed our pass mark (tenfold, with differences under 50% off and 85% right in sign). No transition metal's rate was checked, nor the slowing at low pressure. These rates aren't in the simulation.", "RhCl3": {"fastest_at_400_°C": "RhCl3 → RhCl2 + Cl", "doubts": ["These are the rates of the route through single RhCl3 alone, and neither the vapour's rate nor a ceiling on it: at 300 °C it's mostly oligomers, which may decompose far faster by themselves.", "Some of these results are doubtful; see the notes after them."], "log10 of the calculated channels' forward rate per second at 200, 300 and 400 °C": {"ωB97M-V": [-12.2, -7.0, -3.5], "PBE0-D3(BJ)": [-12.3, -7.2, -3.6], "r²SCAN-D4": [-15.4, -9.7, -5.8], "ωB97M(2)": [-15.4, -9.7, -5.7], "CCSD(T)": [-13.5, -8.1, -4.4]}, "notes_on_the_results": {"doubts": ["The splitting of Rh2Cl6 isn't counted as decomposition. In ωB97M-V, under 0.1% of the formula units in 10 Pa are single RhCl3 at 100 °C, and 17.1% at 400 °C. The total lacks their reactions with each other, and the oligomers' own channels.", "The fastest channel, RhCl3 → RhCl2 + Cl, needs a change of spin, so its real rate may be lower by many powers of ten."]}}, "(CH3)2NNH2": {"fastest_at_400_°C": "(CH3)2NNH2 → N(CH3)2 + NH2", "log10 of a ceiling on the calculated channels' forward rate per second at 200, 300 and 400 °C": {"ωB97M-V": [-9.6, -4.9, -1.7], "PBE0-D3(BJ)": [-8.5, -4.0, -1.1], "r²SCAN-D4": [-6.3, -2.5, 0.1], "ωB97M(2)": [-10.2, -5.3, -2.0], "CCSD(T)": [-9.4, -4.7, -1.6]}}}}, "simulated_growth": {"about": "Simulated every 25 °C. Growth is the metal's atoms a nm² in the last cycle, and counts from 0.15. It's unlimited, as in chemical vapour deposition, if it's over 30 or if a dose of the precursor by itself still deposits over a quarter as much after 200 to 1,900 s of it, on the shared steps, which lack any traps or routes that this cycle's add. That deposit may then still be changing, by tenfold or more. What one reactant deposits otherwise is named at about that share, and etching is a net loss of the metal. Such rates assume an endless supply of gas. Self-limited growth needn't be saturated, since the cycle may clear the residues that stop a reactant by itself. A window is where growth is self-limited, the metal's share of the deposit is within 9 at.% of the film's, the precursor doesn't go on depositing with its residues, and no foreign solid is named. One is named only if it's favoured at the end of every dose (in unlimited growth, of the precursor's), among the elements and the incomplete set of compounds, nearly all binary, that were calculated. The face also has to hold over one atom a nm² of each of its foreign elements, even if only in whole ligands, so a solid may be favoured within a window too. Of several, the one that gains most for each of its atoms is named, though another may be more stable. All four functionals put every checked deposition from a halide, a carbonyl or RuO4 too far uphill, by about half of its enthalpy's mean size, so a lack of growth, or etching, may be false even where they agree.", "doubt": "In rev-vdW-DF2, if it is as volatile as RhI3, RhCl3's dose is over 10,000 times its vapour pressure at 50 to 575 °C, so it would probably just condense there. The model doesn't let it, so any growth there may be false. Growth counts as self-limited at 300 °C in r²SCAN+rVV10, though it's unlimited at a lower temperature. Only thresholds tell the two apart, so it may still rise in step with the dose.", "rev-vdW-DF2": {"outcomes": {"50 to 200 °C": "no growth of Rh", "225 to 650 °C": "unlimited growth, with solid C favoured"}, "°C": [100, 150, 200, 250, 300, 350, 400], "Rh in a cycle": [0, 0, 0.038, 0.46, 2.6, 9.1, 68], "Rh from the precursor alone": [0, 0, 0.014, 0.25, 1.9, 11, 83], "at_200_°C_where_the_cycles_give_no_growth": {"left_on_each_nm2": {"N*": 4.1, "RhCl3*": 3.2, "Cl*": 0.17}, "most_limiting_step": "RhCl* → Rh* + Cl*, in the dose and purge of (CH3)2NNH2. Its barrier on the bare face is 0.23 eV. Made ten times faster both ways, it raises the growth a few cycles later from 0.038 to 0.078, the most of 7 tried that pile up no residue. Over the last 20 of 200 more cycles the mean growth is 0.077 with that haste, and 0.038 without. It makes a bare adatom, which real growth may not need."}}, "r²SCAN+rVV10": {"outcomes": {"50 to 250 °C": "no growth of Rh", "275 °C": "unlimited growth, with solid C favoured", "300 °C": "self-limited growth, with solid C favoured", "325 to 650 °C": "unlimited growth, with solid C favoured"}, "°C": [100, 150, 200, 250, 300, 350, 400], "Rh in a cycle": [0, 0, 0.0067, 0.031, 2.2, 1.9, 3.5], "Rh from the precursor alone": [0, 0, 0, 0.013, 0.33, 1.6, 4.5], "at_250_°C_where_the_cycles_give_no_growth": {"left_on_each_nm2": {"N*": 5.3, "RhCl3*": 2.9, "Cl*": 0.55, "C2*": 0.28}, "most_limiting_step": "RhCl* → Rh* + Cl*, in the dose and purge of (CH3)2NNH2. Its barrier on the bare face is 0.24 eV. Made ten times faster both ways, it raises the growth a few cycles later from 0.031 to 0.082, the most of 5 tried that pile up no residue. Over the last 20 of 200 more cycles the mean growth is 0.082 with that haste, and 0.031 without. It makes a bare adatom, which real growth may not need."}}, "optB88-vdW": {"outcomes": {"50 to 225 °C": "no growth of Rh", "250 to 275 °C": "self-limited growth, with solid C favoured", "300 to 650 °C": "unlimited growth, with solid C favoured"}, "°C": [100, 150, 200, 250, 300, 350, 400], "Rh in a cycle": [0, 0, 0.021, 2.5, 2.5, 6.9, 47], "Rh from the precursor alone": [0, 0, 0.0075, 0.18, 1.3, 8.2, 54], "at_225_°C_where_the_cycles_give_no_growth": {"left_on_each_nm2": {"N*": 5.8, "RhCl3*": 3.0, "Cl*": 0.39}, "most_limiting_step": "RhCl* → Rh* + Cl*, in the dose and purge of (CH3)2NNH2. Its barrier on the bare face is 0.26 eV. Made ten times faster both ways, it raises the growth a few cycles later from 0.12 to 0.24, the most of 11 tried that pile up no residue. Over the last 20 of 200 more cycles the mean growth is 0.24 with that haste, and 0.12 without. It makes a bare adatom, which real growth may not need."}}, "RPBE": {"outcomes": {"50 to 125 °C": "no growth of Rh", "150 to 650 °C": "unlimited growth"}, "°C": [100, 150, 200, 250, 300, 350, 400], "Rh in a cycle": [0.0098, 0.83, 2.0, 5.4, 40, 230, 960], "Rh from the precursor alone": [0.0055, 0.41, 2.0, 5.4, 40, 230, 960], "at_125_°C_where_the_cycles_give_no_growth": {"left_on_each_nm2": {"Cl*": 2.7, "RhCl3*": 1.8}, "most_limiting_step": "2 Cl* → Cl2(g), in the dose and purge of RhCl3. Its barrier on the bare face is 3.31 eV. Made ten times faster both ways, it raises the growth a few cycles later from 0.14 to 0.34, the most of 4 tried that pile up no residue. Over the last 20 of 200 more cycles the mean growth is 0.34 with that haste, and 0.14 without."}}, "rev-vdW-DF2, if every adsorbate crowds every other": {"50 to 200 °C": "no growth of Rh", "225 to 650 °C": "unlimited growth"}, "rev-vdW-DF2, if a metal atom can join or leave the film with one halogen, as at a kink": {"50 to 200 °C": "no growth of Rh", "225 to 650 °C": "unlimited growth, with solid C favoured"}}, "one_simulated_cycle": {"about": "Cycle 100 of rev-vdW-DF2's simulation at 225 °C, on each nm². Only the largest amounts are given.", "doses": [{"dose": "RhCl3", "gases_given_off_less_taken_up": {"Cl2(g)": 0.24, "[RhCl3]2(g)": -0.17, "RhCl3(g)": 0.14}, "left_after_its_purge": {"N*": 4.8, "RhCl3*": 2.8, "C2*": 0.73, "Cl*": 0.25}}, {"dose": "(CH3)2NNH2", "gases_given_off_less_taken_up": {"RhCl3(g)": 0.047, "HCl(g)": 0.0069}, "left_after_its_purge": {"N*": 4.8, "RhCl3*": 2.6, "C2*": 0.72, "Cl*": 0.5}}]}, "simulated_window_up_to_400_°C": {"rev-vdW-DF2": "none", "r²SCAN+rVV10": "none", "optB88-vdW": "none", "RPBE": "none", "agreement": "No functional has one.", "rev-vdW-DF2, if every adsorbate crowds every other": "none", "rev-vdW-DF2, if the steps whose tops weren't found have no barrier": "none", "rev-vdW-DF2, if a metal atom can join or leave the film with one halogen, as at a kink": "none", "self-limited growth, without the window's other conditions": {"rev-vdW-DF2": "none", "r²SCAN+rVV10": "300 °C", "optB88-vdW": "250 to 275 °C", "RPBE": "none"}}}